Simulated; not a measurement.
{"formula": "Sr6CaSn(BO3)6", "space_group": "R-3", "property": "orbital make-up of the electronic states", "method": {"name": "r²SCAN, with Löwdin's projections of the states", "program": "our DFT code", "known_error": "In our tests on 61 crystals, our DFT code and VASP agreed within 0.05 eV on a centre and 1 point on a share nine times in ten, but another choice of orbitals often changes a share by 10 to 60% of itself, and typically moves a centre by 0.1 eV, or by 0.3 for an early metal's d and 0.7 for a metal's p."}, "notes": ["Our DFT code projects the states on free atoms' orbitals, made orthogonal by Löwdin's method, and our own script averages over energy, so counts and shares are approximate.", "A shell's centre is the mean energy of the middle 80% of its filled states, over all its element's atoms, and its marks are the means around their 10% and 90% points. Its count includes its share of the bonds, so a formally empty shell has one too.", "What a shell has below the lowest energy that is counted, as in the 2s bands of N, O and F, is left out, so its count can be short.", "Energies are from the valence-band top, and states are counted down to −12 eV, or −17 for Sn 5s. A shell may have gaps between its marks, so its centre is a mean and needn't be a level. Weight in a distant band can pull a mark far out, and the centre too.", "The shares of the highest filled and the lowest empty state are means over any states that are degenerate with them. Those within 0.3 eV can differ, since a flatter band nearby can outweigh that state.", "The empty d shells of Sr and Ca are projected on for the shares, and not for the counts.", "The d shells of Sr and Ca are wide enough to take in part of the neighbours' states, so their weight in the filled states can be too high.", "These states are calculated without spin–orbit coupling, which would split Sn 5p.", "The remaining notes are on the crystal's structure and ground state.", "The gap in r²SCAN is typically 20 to 30% too narrow, by our tests."], "caution": "Some of these results are doubtful; see the notes after them.", "values": {"filled_shells": {"Sn 5s": {"electrons_per_atom": 0.6, "centre_eV": -7.65, "lower_mark_eV": -8.3, "upper_mark_eV": -3.0}, "Sn 5p": {"electrons_per_atom": 1.0, "centre_eV": -5.16, "lower_mark_eV": -6.6, "upper_mark_eV": -1.8}, "B 2p": {"electrons_per_atom": 1.1, "centre_eV": -3.96, "lower_mark_eV": -5.0, "upper_mark_eV": -2.7}, "O 2p": {"electrons_per_atom": 5.1, "centre_eV": -2.3, "lower_mark_eV": -5.1, "upper_mark_eV": -0.4}}, "shares_within_0.3_eV_of_the_valence_band_top_percent": {"O 2p": 94, "Sr 4d": 3, "the rest": 2}, "shares_within_0.3_eV_of_the_conduction_band_bottom_percent": {"Sn 5s": 27, "O 2p": 18, "B 2p": 4, "Sr 4d": 2, "the rest": 47}, "shares_of_the_highest_filled_state_percent": {"O 2p": 96, "Sr 4d": 2, "the rest": 2}, "shares_of_the_lowest_empty_state_percent": {"Sn 5s": 23, "O 2p": 15, "B 2p": 4, "Sr 4d": 2, "the rest": 56}}, "structure": {"cell": {"a": 12.311, "c": 9.202}, "sites": [["Sr", "18f", 0.034, 0.4659, 0.3077], ["Ca", "3a", 0, 0, 0], ["Sn", "3b", 0, 0, 0.5], ["B", "18f", 0.0575, 0.193, 0.2402], ["O", "18f", 0.0092, 0.2637, 0.1881], ["O", "18f", 0.031, 0.8676, 0.1598], ["O", "18f", 0.0362, 0.1586, 0.388]], "relaxed_in": "r²SCAN", "starting_structure": "a calculated one from the Materials Cloud three-dimensional crystals database, as copied in the data set Massive Atomic Diversity"}, "ground_state": {"method": "r²SCAN", "program": "our DFT code", "energy_above_hull_meV_per_atom": 0, "magnetic_order": "none"}, "notes_on_the_results": {"notes": ["The rest of the states lies in shells that aren't named, such as most elements' outer s, or in no orbital, as between the atoms. At the conduction-band bottom it is so large that the named shells are a poor description. Most metals' empty p shells aren't projected on, so their neighbours' counts and shares take in part of that weight."]}, "run_times": {"this_property": ["Our DFT code, r²SCAN single point with density of states, 2 runs (32 atoms, 4×4×4 k-mesh, 8×8×8 k-mesh for the density of states): 29 to 50 s each on 16 vCPUs (AMD EPYC).", "Of these, the runs added for the analysis of the shells used 13 vCPU-minutes.", "Of these, the runs added for the analysis of the band edges used 7.7 vCPU-minutes."]}}